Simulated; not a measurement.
{"formula": "Ni3Pt", "space_group": "Imm2", "property": "Bader charges", "method": {"name": "r²SCAN, with Bader's analysis of the density", "program": "our DFT code", "known_error": "In our tests on over 100 crystals, our DFT code's and VASP's mean charges of an element differed by 0.01 e in the median, and by about 0.3 e at most, in perchlorates, where our DFT code's match a calculation with all the electrons."}, "notes": ["A Bader charge is not an oxidation state: in a salt it's usually smaller, and in an alloy it also counts how the atoms share the space.", "Our own script averages the atoms' charges, and gives any maximum of the density on a bond between two like atoms of a non-metal or metalloid to those atoms.", "Electrons between the atoms, as in an electride, count as an atom's unless the density has a maximum there.", "The values leave out spin–orbit coupling.", "The remaining notes are on the crystal's structure and ground state.", "r²SCAN can give a metal moments that are too large, or that the real one lacks, and can choose the wrong order."], "structure": {"cell": {"a": 2.629, "b": 8.329, "c": 4.389}, "sites": [["Ni", "2a", 0, 0, 0], ["Ni", "4d", 0, 0.2542, 0.341], ["Pt", "2b", 0, 0.5, 0.9959]], "relaxed_in": "r²SCAN", "starting_structure": "a calculated one from the Alexandria database"}, "values": {"mean_charges_e": {"Ni": 0.19, "Pt": -0.57}, "mean_basin_volumes_Å3": {"Ni": 10.6, "Pt": 16.2}}, "ground_state": {"method": "r²SCAN", "program": "our DFT code", "energy_above_hull_meV_per_atom": 74, "magnetic_order": "ferromagnetic"}, "notes_on_the_results": {"notes": ["The remaining notes are on the crystal's structure and ground state.", "The crystal lies 74 meV per atom above another structure of this formula, one from the Materials Project in space group Pm-3m."]}, "run_times": {"this_property": ["Our DFT code, r²SCAN single point with Bader charges (4 atoms, 5,184 k-points, spin-polarised): 72 s on 16 vCPUs (AMD EPYC)."]}}